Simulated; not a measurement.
{"formula": "KLi4Pd3F12", "space_group": "Im-3", "property": "phonon spectrum", "method": {"name": "harmonic phonons by finite displacements in r²SCAN", "program": "The DFT code for the forces and phonopy 4.13 for the interpolation, with our own scripts for the force constants and sums", "known_error": "In our tests on crystals that r²SCAN makes magnetic metals, the highest optical frequency at Γ, without any longitudinal shift, was typically 4% from the measured one and at worst 19% (12 crystals), but it gave a stable ferromagnet (hcp Co) a large imaginary mode in two programs."}, "notes": ["The force constants are from frozen waves at 3 distinct wavevectors, on a superlattice that is at least 13 Å across.", "The electrons are smeared by 0.15 eV, which weakens any anomaly that comes from the Fermi surface.", "The sums over the modes are given whether or not the crystal survives to each temperature, and leave out anharmonicity, thermal expansion, the electrons' part and the spins' part.", "The k-points can move a metal's low modes far: in our tests a denser mesh raised one by half in one metal, and made a large imaginary one real in another.", "The spectrum is that of this magnetic state, and weak moments that the real metal lacks could hide an instability.", "An instability that the Fermi surface causes between the calculated wavevectors could be missed, as could a weak one to a uniform strain.", "The Debye temperature is that of a Debye spectrum with the same mean frequency, and can lie far from the usual one, which rests on the sound waves.", "The dispersion's lines are in the reciprocal axes of the conventional cell, and run from Γ up to the wave that doubles the primitive cell. A point with * is interpolated, which is least sure for the lowest branches, and can make a real mode imaginary.", "The remaining notes are on the crystal's structure and ground state.", "Without a U, r²SCAN can turn an insulating oxide or halide with moments into a metal.", "r²SCAN can give a metal moments that are too large, or that the real one lacks, and can choose the wrong order."], "caution": "Some of these results are doubtful; see the notes after them.", "structure": {"cell": {"a": 7.616}, "sites": [["K", "2a", 0, 0, 0], ["Li", "8c", 0.25, 0.25, 0.25], ["Pd", "6b", 0, 0.5, 0.5], ["F", "24g", 0, 0.1792, 0.3124]], "relaxed_in": "r²SCAN", "starting_structure": "a calculated one from the Alexandria database"}, "values": {"has_imaginary_modes": false, "highest_frequency_cm-1": 555, "optical_frequencies_at_gamma_cm-1": [97, 97, 97, 122, 122, 122, 146, 146, 146, 148, 148, 148, 189, 189, 189, 207, 207, 232, 242, 242, 242, 245, 245, 257, 257, 257, 268, 268, 268, 279, 279, 279, 280, 318, 318, 318, 319, 319, 324, 342, 342, 342, 356, 356, 356, 438, 438, 438, 466, 466, 483, 517, 517, 517, 523, 523, 523], "frequencies_at_zone_boundary_cm-1": {"N": [74, 76, 80, 81, 98, 108, 108, 113, 120, 129, 130, 152, 156, 158, 168, 183, 198, 200, 210, 215, 217, 221, 223, 229, 244, 245, 250, 254, 266, 266, 272, 274, 280, 285, 290, 290, 311, 319, 322, 325, 329, 332, 334, 334, 338, 340, 358, 358, 439, 439, 440, 469, 469, 471, 504, 514, 516, 517, 519, 543], "H": [90, 90, 90, 93, 93, 93, 113, 113, 113, 129, 129, 129, 164, 164, 164, 201, 201, 201, 206, 219, 219, 219, 224, 224, 241, 241, 241, 241, 241, 280, 280, 280, 293, 293, 293, 307, 307, 307, 314, 314, 314, 324, 338, 338, 344, 344, 344, 393, 441, 441, 441, 464, 464, 486, 498, 498, 498, 533, 533, 533]}, "dispersion_cm-1": {"(ζ, 0, 0)": {"ζ = 0": [0, 0, 0, 97, 97, 97, 122, 122, 122, 146, 146, 146, 148, 148, 148, 189, 189, 189, 207, 207, 232, 242, 242, 242, 245, 245, 257, 257, 257, 268, 268, 268, 279, 279, 279, 280, 318, 318, 318, 319, 319, 323, 342, 342, 342, 356, 356, 356, 438, 438, 438, 466, 466, 483, 517, 517, 517, 523, 523, 523], "ζ = 1/2*": [56, 57, 92, 92, 94, 97, 112, 120, 122, 130, 131, 144, 146, 161, 163, 192, 199, 200, 213, 213, 218, 220, 223, 232, 240, 248, 252, 253, 257, 272, 273, 274, 283, 286, 288, 291, 313, 314, 317, 319, 330, 330, 331, 334, 343, 347, 348, 372, 439, 440, 440, 465, 469, 475, 507, 510, 512, 526, 528, 529], "ζ = 1": [90, 90, 90, 93, 93, 93, 113, 113, 113, 129, 129, 129, 164, 164, 164, 201, 201, 201, 206, 219, 219, 219, 224, 224, 241, 241, 241, 241, 241, 280, 280, 280, 293, 293, 293, 307, 307, 307, 314, 314, 314, 324, 338, 338, 344, 344, 344, 393, 441, 441, 441, 464, 464, 486, 498, 498, 498, 533, 533, 533]}, "(ζ, ζ, 0)": {"ζ = 0": [0, 0, 0, 97, 97, 97, 122, 122, 122, 146, 146, 146, 148, 148, 148, 189, 189, 189, 207, 207, 232, 242, 242, 242, 245, 245, 257, 257, 257, 268, 268, 268, 279, 279, 279, 280, 318, 318, 318, 319, 319, 323, 342, 342, 342, 356, 356, 356, 438, 438, 438, 466, 466, 483, 517, 517, 517, 523, 523, 523], "ζ = 1/4*": [40, 42, 68, 93, 97, 99, 114, 120, 121, 136, 137, 148, 153, 155, 162, 186, 190, 196, 212, 215, 222, 226, 228, 239, 242, 245, 253, 260, 261, 268, 270, 272, 278, 282, 284, 287, 315, 319, 320, 320, 322, 327, 337, 338, 343, 349, 356, 357, 438, 439, 439, 467, 467, 478, 512, 516, 517, 517, 521, 533], "ζ = 1/2": [74, 76, 80, 81, 98, 108, 108, 113, 120, 129, 130, 152, 156, 158, 168, 183, 198, 200, 210, 215, 217, 221, 223, 229, 244, 245, 250, 254, 266, 266, 272, 274, 280, 285, 290, 290, 311, 319, 322, 325, 329, 332, 334, 334, 338, 340, 358, 358, 439, 439, 440, 469, 469, 471, 504, 514, 516, 517, 519, 543]}, "(ζ, ζ, ζ)": {"ζ = 0": [0, 0, 0, 97, 97, 97, 122, 122, 122, 146, 146, 146, 148, 148, 148, 189, 189, 189, 207, 207, 232, 242, 242, 242, 245, 245, 257, 257, 257, 268, 268, 268, 279, 279, 279, 280, 318, 318, 318, 319, 319, 323, 342, 342, 342, 356, 356, 356, 438, 438, 438, 466, 466, 483, 517, 517, 517, 523, 523, 523], "ζ = 1/2*": [89, 89, 94, 94, 94, 102, 102, 102, 112, 132, 132, 132, 168, 168, 168, 189, 189, 203, 203, 203, 212, 227, 227, 227, 247, 247, 247, 266, 266, 266, 274, 274, 282, 282, 282, 289, 323, 323, 328, 328, 328, 329, 329, 329, 347, 347, 347, 347, 439, 439, 439, 471, 471, 471, 506, 506, 514, 514, 514, 555], "ζ = 1": [90, 90, 90, 93, 93, 93, 113, 113, 113, 129, 129, 129, 164, 164, 164, 201, 201, 201, 206, 219, 219, 219, 224, 224, 241, 241, 241, 241, 241, 280, 280, 280, 293, 293, 293, 307, 307, 307, 314, 314, 314, 324, 338, 338, 344, 344, 344, 393, 441, 441, 441, 464, 464, 486, 498, 498, 498, 533, 533, 533]}}, "density_of_states": {"bin_width_cm-1": 40, "percent_of_modes": [0, 3, 11, 8, 6, 12, 14, 11, 14, 1, 4, 6, 7, 3]}, "mean_frequency_cm-1": 278, "mean_frequency_by_element_cm-1": {"K": 155, "Li": 324, "Pd": 195, "F": 294}, "debye_temperature_of_the_mean_frequency_K": 534, "widest_gap_cm-1": 45, "branch_groups": [{"branches": 15, "range_cm-1": [0, 168], "kinetic_energy_percent": {"Pd": 42, "F": 39, "K": 18}}, {"branches": 33, "range_cm-1": [183, 393], "kinetic_energy_percent": {"F": 61, "Li": 34}}, {"branches": 3, "range_cm-1": [438, 441], "kinetic_energy_percent": {"F": 96}}, {"branches": 3, "range_cm-1": [464, 486], "kinetic_energy_percent": {"F": 98}}, {"branches": 6, "range_cm-1": [498, 555], "kinetic_energy_percent": {"F": 70, "Pd": 26}}], "zero_point_energy_meV_per_atom": 51.7, "vibrational_free_energy_meV_per_atom": {"50 K": 52, "100 K": 50, "200 K": 39, "298 K": 19, "600 K": -80, "1000 K": -269}, "vibrational_entropy_J_per_K_mol_atoms": {"50 K": 1.4, "100 K": 5.6, "200 K": 15.2, "298 K": 23.0, "600 K": 38.9, "1000 K": 51.3}, "isochoric_heat_capacity_J_per_K_mol_atoms": {"50 K": 3.3, "100 K": 9.6, "200 K": 17.8, "298 K": 21.1, "600 K": 23.9, "1000 K": 24.5}, "isochoric_specific_heat_at_298_K_J_per_g_K": 0.687, "mean_on_site_force_constant_N_per_m": {"K": 60, "Li": 44, "Pd": 399, "F": 116}, "rms_displacement_along_one_axis_at_298_K_Å": {"K": 0.105, "Li": 0.123, "Pd": 0.082, "F": 0.106}, "rms_displacement_along_one_axis_at_0_K_Å": {"K": 0.055, "Li": 0.089, "Pd": 0.036, "F": 0.062}}, "ground_state": {"method": "r²SCAN", "program": "dft", "energy_above_hull_meV_per_atom": 7, "magnetic_order": "ferromagnetic", "kind_of_order_is_decided_in_this_method": false}, "notes_on_the_results": {"notes": ["The zone's boundary is listed only where a wave doubles the cell. The softest mode there has 45% of its kinetic energy on Pd, 39% on F and 13% on K, and moves the atoms mostly across the wavevector.", "It's calculated as a metal, without LO–TO splitting, so if the real crystal has a gap, the top of each band of modes may be too low.", "The forces are those of its calculated ferromagnetic order at 0 K.", "The remaining notes are on the crystal's structure and ground state.", "The magnetic order is undecided, since the lowest states are too close to rank with confidence.", "The ground state's Fermi level lies less than 0.1 eV above a gap of about 0.3 eV, with 2 electrons between them for every 20 atoms, and about 0.2 eV below a gap of about 1.6 eV, with 1 hole between them for every 20 atoms. A functional without exact exchange, or a high symmetry, can spread out a carrier that the real crystal traps."]}, "run_times": {"this_property": ["r²SCAN single point (20 atoms, 6×6×6 k-mesh, spin-polarised): 29 s on 4 vCPUs (Intel Xeon).", "r²SCAN single point, 28 runs (spin-polarised): from 42 s (20 atoms, 6×6×6 k-mesh) to 6.0 min (40 atoms, 108 k-points) on 16 vCPUs (Intel Xeon), summing to 57 min.", "phonopy, phonon spectrum and thermal properties from given force constants (20 atoms): 2 s on 4 vCPUs (AMD EPYC).", "phonopy, phonon density of states from given force constants (20 atoms): 2 s on 4 vCPUs (AMD EPYC).", "phonopy, phonon dispersion from given force constants (20 atoms): 2 s on 4 vCPUs (AMD EPYC).", "Together these used 15 vCPU-hours."]}}